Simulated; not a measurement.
{"formula": "CuFeO2", "space_group": "R-3m", "property": "the optical frequencies, with the atoms that move in each", "method": {"name": "lattice dynamics at Γ, starting from the crystal as relaxed in r²SCAN+rVV10", "program": "our DFT code", "run_in": "r²SCAN+rVV10", "as_run": ["Our DFT code calculated the vibrations at Γ from displacements in r²SCAN+rVV10, for the relaxed crystal, in its magnetic order and averaged over that order's domains."], "in_general": "The harmonic frequencies at the zone centre of the primitive cell are calculated in the ground state's own method and magnetic order, for a metal or an insulator. They leave out the longitudinal shift, anharmonicity and the rest of the zone, so they can't show that a crystal is stable. Against 15 or more crystals' measurements, r²SCAN's and HSE06's highest frequency was typically 2 or 3% off, more if soft. Our DFT code gives the force constants, or VASP the forces on displaced atoms, from which our own scripts take them. The scripts impose the crystal's symmetry and the acoustic sum rule, and find the modes."}, "notes": ["Our DFT code calculated the vibrations at Γ from displacements in r²SCAN+rVV10, for the relaxed crystal, in its magnetic order and averaged over that order's domains."], "values": {"lowest_optical_vibration_at_Γ_in_cm⁻¹": 123, "highest_vibration_at_Γ_without_the_longitudinal_shift_in_cm⁻¹": 682}, "structure": {"cell": {"a": 3.015, "c": 17.074}, "sites": [["Cu", "3a", 0, 0, 0], ["Fe", "3b", 0, 0, 0.5], ["O", "6c", 0, 0, 0.1065]], "relaxed_in": "r²SCAN+rVV10", "starting_structure": "a measured one from the Crystallography Open Database"}, "notes_on_the_results": {"notes": ["Optical vibrations at Γ in cm⁻¹, each with the element that has the largest share of its kinetic energy: 123 (×2, 55% Cu), 314 (×2, 74% O), 325 (60% Fe), 337 (×2, 100% O), 624 (76% O), 682 (100% O). In a polar crystal these are the transverse frequencies.", "Each element's frequency in cm⁻¹, if one of its atoms moved in every primitive cell, all in step, with the other atoms held, as a root mean square over sites and directions: Cu 220, Fe 209 and O 436. That leaves out the forces between an atom and its own copies, the nearest 3.0 Å away, so an atom that moved alone could be far faster. The root mean square of all the frequencies at Γ, with the three acoustic ones as zero, is 343 cm⁻¹."]}, "run_times": {"this_calculation": ["Our DFT code, r²SCAN+rVV10 finite-difference Γ-point phonons with their ground state (16 atoms, 216 k-points, spin-polarised): 30 min on 16 vCPUs (AMD EPYC)."]}}